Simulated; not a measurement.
{"formula": "Tl2Mn2SbSe6", "space_group": "C2/m", "property": "band gap", "method": {"name": "HSE06, without phonons or spin–orbit coupling", "program": "dft", "known_error": "In our tests HSE06 left no gap in two magnets that are measured to have one of about 1 eV or more."}, "notes": ["The calculation keeps the crystal's symmetry, so it could miss a gap that needs orbitals or charges to order, or atoms to pair.", "The remaining notes are on the crystal's structure and ground state.", "Without a U, r²SCAN+rVV10 can turn an insulating sulfide or selenide with moments into a metal, as r²SCAN did GaV₄S₈ in our tests, though most such metals had no gap in HSE06 either.", "r²SCAN+rVV10 can give a metal moments that are too large, or that the real one lacks, and can choose the wrong order."], "values": {"band_gap_eV": 0.0}, "structure": {"cell": {"a": 6.612, "b": 11.472, "c": 7.71, "beta": 105.21}, "sites": [["Tl", "4g", 0, 0.1557, 0], ["Mn", "4h", 0, 0.3309, 0.5], ["Sb", "2c", 0, 0, 0.5], ["Se", "4i", 0.3026, 0, 0.3045], ["Se", "8j", 0.2401, 0.1771, 0.6979]], "relaxed_in": "r²SCAN+rVV10", "starting_structure": "a calculated one from the Alexandria database"}, "ground_state": {"method": "r²SCAN+rVV10", "program": "dft", "energy_above_hull_meV_per_atom": 30, "band_gap_eV": 0.0, "band_gap_with_spin_orbit_eV": 0.0, "magnetic_order": "ferromagnetic"}, "notes_on_the_results": {"notes": ["It isn't counted as a half-metal in HSE06: the minority spin has a gap of 1.58 eV, but the Fermi level lies at or beyond its lower edge."]}, "run_times": {"this_property": ["HSE06 single point with band energies (11 atoms, 4×4×4 k-mesh, bands at 11 k-points, spin-polarised): 3.2 min on 16 vCPUs (Intel Xeon).", "HSE06 single point with band energies (11 atoms, 4×4×4 k-mesh, bands at 11 k-points, spin-polarised): 75 s on 32 vCPUs (Intel Xeon).", "PBEsol+U single point, 2 runs (11 atoms, 12 k-points, spin-polarised): 7 to 9 s each on 4 vCPUs (Intel Xeon).", "PBEsol+U search for the lowest filling of the orbitals (11 atoms, 12 k-points, spin-polarised, light settings): 9 s on 4 vCPUs (Intel Xeon).", "Together these used 94 vCPU-minutes."]}}